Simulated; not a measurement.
{"formula": "Ni12Sn3Te", "space_group": "P4/mmm", "property": "optical response and colour of a metal", "method": {"name": "r²SCAN", "program": "dft", "known_error": "In our tests on 21 metals, its reflectance near 633 nm missed the measured one by 4 percentage points in the median, but by 19 to 28 in copper, TiN and AuAl₂, and in an earlier test by 38 in VN."}, "notes": ["The spectrum is that of independent particles, without local fields or spin–orbit coupling. The free electrons' damping isn't calculated, but taken as 0.1 eV. The transitions between bands are smeared by 0.1 eV, and their lifetimes, which would smooth peaks and dips, are left out.", "A reflectance is a flat surface's at normal incidence, and the colour is that of its mirror reflection in daylight. They and ε are means over polarisations. The film is free-standing and has that mean ε, and the sunlight is AM1.5G. The sphere is far smaller than the wavelength, and a value for a range is a mean over photon energy.", "The lowest plasmon is taken as the first energy at which ε₁ rises through zero with an ε₂ under 2, or under 5 if that zero is sharp. The strongest peak of energy loss can lie far higher. Over 8 eV ε₁ often grazes zero, so the plasmon can be many eV wide, and another zero could have counted. Its energy hasn't been tested against measurement."], "values": {"unscreened_plasma_energy_of_free_electrons_eV": 2.42, "least_unscreened_plasma_energy_over_polarisations_eV": 1.51, "polarisation_of_plasmon_and_onset": "across c", "lowest_plasmon_eV": 16.64, "interband_onset_eV": null, "reflectance_percent": {"450 nm": 47, "550 nm": 60, "633 nm": 68, "650 nm": 68}, "permittivity_at_633_nm": {"ε1": -12, "ε2": 19}, "interband_ε2": {"0.5 eV": 40, "0.75 eV": 55, "1 eV": 68, "1.25 eV": 55, "1.5 eV": 44, "2 eV": 18, "3 eV": 9.0, "5 eV": 8.9}, "plasmonic_quality_−ε1/ε2_at_633_nm": 0.63, "colour_CIELAB": {"L*": 82, "a*": 1, "b*": 13, "C*": 13}, "sunlight_absorbed_by_an_opaque_piece_percent": 37, "daylight_through_a_10_nm_film_percent": 29, "width_of_hyperbolic_range_eV": 0.0, "absorption_of_a_small_sphere_in_water_um2_per_um3": {"400 to 700 nm": 21, "700 to 1350 nm": 3.0}, "mean_interband_ε2_from_800_to_2500_nm": 55}, "structure": {"cell": {"a": 3.696, "c": 14.752}, "sites": [["Ni", "1a", 0, 0, 0], ["Ni", "1b", 0, 0, 0.5], ["Ni", "2g", 0, 0, 0.2515], ["Ni", "4i", 0, 0.5, 0.1249], ["Ni", "4i", 0, 0.5, 0.3752], ["Sn", "1c", 0.5, 0.5, 0], ["Sn", "2h", 0.5, 0.5, 0.2482], ["Te", "1d", 0.5, 0.5, 0.5]], "relaxed_in": "r²SCAN", "starting_structure": "a calculated one from the Alexandria database"}, "ground_state": {"method": "r²SCAN", "program": "dft", "energy_above_hull_meV_per_atom": 61, "magnetic_order": "none"}, "notes_on_the_results": {"notes": ["The free electrons' plasma energy is 2.42 eV (2.8 across c and 1.5 along c). The plasmon is given for light polarised across c, where the crystal conducts best. That polarisation's ε₁ first rises through zero at 0.34 eV, but with an ε₂ of 61 that is too damped to count as a plasmon. The lowest zero that is sharp, or has little loss, is the plasmon at 16.64 eV.", "Up to 8 eV, the mean ε₂ of the transitions between bands has local peaks of 70 at 1.0 eV and 12 at 3.8 eV. For light polarised across c, the ε₂ of the transitions between bands is already over 1 at 0.3 eV, the lowest energy that is looked at, so no onset is given. A clear window, in which it stays under 1 just above the plasmon, is looked for only where the plasmon lies under 5 eV.", "Between 0.5 and 5 eV, a small sphere of it in water absorbs with its most prominent peak at 3.16 eV, where its cross-section for each volume is 32 μm² per μm³ and ε is 0.22 + 8.7i for the polarisation that absorbs most. By 5 eV that cross-section has risen further, to 49. The sphere's plasmon needs ε₁ near −3.5 and a small ε₂.", "From 4.01 eV to 4.11 eV, ε₁ is negative for one polarisation and positive for another, and that is the widest of several such stretches. But to count as hyperbolic it has to be larger in size than ε₂ in both, and no such range is 0.05 eV wide. Within that stretch it comes nearest at 4.05 eV, where ε is 0.35 + 9.1i across c and −0.44 + 10i along c."]}, "run_times": {"this_property": ["r²SCAN single point with independent-particle optics (16 atoms, 288 k-points, 266 bands, k·p interpolation between the k-points): 6.2 min on 4 vCPUs (Intel Xeon)."]}}